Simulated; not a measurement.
{"formula": "BaYCoMnO5", "space_group": "Pm", "property": "magnetic ground state among collinear orders", "method": {"name": "r²SCAN", "program": "dft", "known_error": "On oxides and halides that come out as metals without a U in our tests, it told rightly whether a magnet has a net moment or is an antiferromagnet in 25 of 44, and gave moments to 32 of 38 that have no magnetic order. Its competing phases and elements may have used any of our builds. Put on one zero, their energies agreed within 0.13 meV per atom in nine of ten, but about one magnetic run in fifty ended in another state."}, "notes": ["The moments are spins alone, and a site's is that within a sphere whose radius is about 0.4 of its atom's shortest bond.", "A label such as O1 counts that element's sites, in the structure's order.", "The polarisation is averaged over about 0.1 eV.", "Moments that are too large can reverse the polarisation's sign, as they do in iron.", "In our tests r²SCAN made most magnetic metals' net moments too large, a few by over half. A weak moment can be several times too large, and even a large one may not be real.", "Without a U, r²SCAN can turn an insulating oxide or halide with moments into a metal.", "r²SCAN puts the magnetic metals Cr, Fe and Co too low in energy beside many of their compounds, so this crystal's energy above the hull may be too high."], "caution": "Some of these results are doubtful; see the notes after them.", "values": {"magnetic_order": "ferrimagnetic", "kind_of_order_is_decided_in_this_method": false, "net_moment_μB_per_formula_unit": 1.61, "magnetisation_T": 0.17, "site_moments_μB": {"Co": -2.17, "Mn": 3.39, "O1": 0.04, "O2": -0.07, "O4": -0.05, "O5": 0.03, "O3": 0.04}, "spin_polarisation_at_fermi_level_percent": 35, "list_of_orders": [{"order": "the ground state's order (spins opposed in all of the Co–Mn pairs at 3.56 Å, none of the Co–Co pairs at 3.86 Å, none of the Mn–Mn pairs at 3.86 Å, none of the Co–Co pairs at 3.90 Å and all of the Co–Mn pairs at 4.04 Å)", "energy_meV_per_magnetic_atom": -82}, {"order": "spins opposed in all of the Co–Mn pairs at 3.56 Å, all of the Co–Co pairs at 3.86 Å, all of the Mn–Mn pairs at 3.86 Å, none of the Co–Co pairs at 3.90 Å and all of the Co–Mn pairs at 4.04 Å", "energy_meV_per_magnetic_atom": -67}, {"order": "spins opposed in none of the Co–Mn pairs at 3.56 Å, none of the Co–Co pairs at 3.86 Å, none of the Mn–Mn pairs at 3.86 Å, none of the Co–Co pairs at 3.90 Å and all of the Co–Mn pairs at 4.04 Å", "energy_meV_per_magnetic_atom": -58}, {"order": "parallel spins", "energy_meV_per_magnetic_atom": 0}, {"order": "spins opposed in all of the Co–Mn pairs at 3.56 Å, all of the Co–Co pairs at 3.86 Å, all of the Mn–Mn pairs at 3.86 Å, all of the Co–Co pairs at 3.90 Å and all of the Co–Mn pairs at 4.04 Å", "energy_meV_per_magnetic_atom": 3.2}]}, "structure": {"cell": {"a": 3.906, "b": 3.865, "c": 7.52, "beta": 90.08}, "sites": [["Ba", "1a", 0, 0, 0], ["Y", "1a", 0.0063, 0, 0.4844], ["Co", "1b", 0.5018, 0.5, 0.2568], ["Mn", "1b", 0.5052, 0.5, 0.7246], ["O", "1a", 0.5053, 0, 0.6794], ["O", "1a", 0.5061, 0, 0.307], ["O", "1b", 0.0055, 0.5, 0.6771], ["O", "1b", 0.0108, 0.5, 0.2987], ["O", "1b", 0.5104, 0.5, 0.9878]], "relaxed_in": "r²SCAN", "starting_structure": "a calculated one from the Materials Project"}, "ground_state": {"method": "r²SCAN", "program": "dft", "energy_above_hull_meV_per_atom": 70}, "notes_on_the_results": {"notes": ["By their coarse meshes of k-points, the list's energies can be several meV off.", "The crystal's structure is within 0.1 Å of space group P4mm.", "The crystal's relaxation began in space group Pm with 18 atoms in the primitive cell, and ended within 0.03 Å of a smaller cell in that group.", "Another structure of this formula, one from the Materials Project in space group P4/nmm, lies 26 meV per atom below the crystal.", "The magnetic order is undecided, since the lowest states are too close to rank with confidence. One of them has opposed spins and no net moment, and the values are for another. Spins are opposed in all of the Co–Mn pairs at 3.52 Å and in none of the Co–Co pairs at 3.86 Å. The pairs that O bridges at over 140° are Co–O–Co at 3.86 Å (158°) and 3.91 Å (162°), all parallel; Mn–O–Mn at 3.86 Å (160°) and 3.91 Å (159°), all parallel; and Co–O–Mn at 4.00 Å (178°), all opposed.", "This is the lowest state found from 19 collinear starts. The list's distances and energies, per Co or Mn atom, are from rougher runs with fewer k-points, on the structure relaxed from parallel spins. With the two compared states relaxed and with the full k-points, this state lies 89 meV per Co or Mn atom below parallel spins. The list leaves out further states, from −47 up."]}}